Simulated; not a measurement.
{"formula": "Ge", "space_group": "Fd-3m", "property": "point defect", "of": {"defect": "Pb on Ge's site"}, "method": {"name": "DD-RSH-CAM supercell at one k-point, with the atoms relaxed from where r²SCAN left them after a search in PBEsol, and corrected for its size, with r²SCAN's changes of energy in a larger supercell of 128 atoms", "program": "VASP 6.6.1, with our DFT code for the band gap and the permittivities, and pydefect 0.10.1 for the correction", "known_error": "This sort of defect wasn't checked systematically, but donors' levels deeper than 0.1 eV were 0.4 eV from measured ones on average, and anion vacancies' 0.2 eV; those tests had no larger supercell and no relaxation in the hybrid. This method failed a later check on impurities in Ge, which was that check's only host with a gap under 1 eV. It missed 3 of 7 measured levels, and we allowed at most a fifth. With each missed one put at a band edge, it was off by 30% of the gap on average, and a guess of mid-gap by 38%. That leaves out 23 more, which it hadn't settled or hadn't been run for."}, "notes": ["Spin–orbit coupling is left out, and could move a level in the 6p shell of Pb by half an eV or more, though hardly one in its 6s shell.", "Only the nearest neighbours are listed, so longer bonds may be left out."], "caution": "Some of these results are doubtful; see the notes after them.", "values": {"host_band_gap_eV": 0.69, "stable_charges": [0], "transition_levels": []}, "structure": {"origin_choice": 2, "cell": {"a": 5.673}, "sites": [["Ge", "8a", 0.125, 0.125, 0.125]], "relaxed_in": "r²SCAN", "starting_structure": "a measured one from the Crystallography Open Database"}, "ground_state": {"method": "r²SCAN", "program": "our DFT code", "energy_above_hull_meV_per_atom": 0, "magnetic_order": "none"}, "notes_on_the_results": {"notes": ["Charges from +2 to −2 were calculated, in a supercell of 54 atoms whose images lie 12.0 Å apart. There, at one mean-value k-point, away from Γ, VASP relaxed 17 defect structures with PBEsol, and then, with r²SCAN, the best at each charge that the defect held. A relaxation stops, often at its first step in the second functional, once it is predicted to gain under 4 meV more in the first or 8 meV in the second, and that gain is counted. One that runs out of steps may have up to 50 meV left. The size correction (after Kumagai and Oba) uses a static permittivity of 17.5. Across a direct gap of only 0.37 eV that permittivity may be too large, and so the correction too small.", "VASP then relaxed the perfect cell and two of the defect's structures in DD-RSH-CAM, on the same lattice. The perfect cell's atoms hardly moved. The valence-band top is the perfect cell's highest level, moved by r²SCAN's step from its k-point to the true top, and the gap of 0.7 eV is DD-RSH-CAM's by our DFT code. DD-RSH-CAM's share of exact exchange falls from 100% at short range to 6% at long range, which is the inverse of the crystal's electronic permittivity, and is half way between at 0.4 Å.", "With r²SCAN, VASP also relaxed the states that are stable or nearly so in a larger supercell, of 128 atoms whose images lie 16.0 Å apart, and corrected them likewise. That changed their energies by −0.06 eV at 0. DD-RSH-CAM wasn't run in that cell, and its energies at those charges are given the same changes.", "The defect is neutral at every Fermi level, with no level found in the gap. No positive state was found to be stable in the gap. No negative state was found to be stable in the gap.", "Counting from the valence-band top, the study from r²SCAN's energies, in HSE06's gap of 0.8 eV, has no level in the gap.", "At a charge of 0, it has 4 Ge at 2.62 Å, where Ge had 4 Ge at 2.46 Å.", "The defect's own relaxation in DD-RSH-CAM gained 0.00 eV at 0 and 0.01 eV at −2.", "The functionals r²SCAN, HSE06 and DD-RSH-CAM agree that this defect stays neutral, with no donor or acceptor level. These results aren't independent: each hybrid starts from r²SCAN's structures and spins and tries no other charge, and r²SCAN takes HSE06's band edges.", "Across a series of dopants on Ge's site in this crystal, r²SCAN, HSE06 and DD-RSH-CAM mostly agree on the trend of the levels that all three give as values. Among 17 dopants, 51 pairs of those levels have the same charges and lie at least 5% of the gap apart in some functional, and all three put 48 of these pairs in the same order. That leaves out any level that one of them doesn't settle, on which they may agree less. On whether a dopant can turn positive, negative, both or neither anywhere in the gap, they agree for 21 of the 24 whose stable charges all three give.", "The remaining notes are on the crystal's structure and ground state.", "In r²SCAN, a gap as narrow as this crystal's is often half the real one, or less."]}, "run_times": {"this_property": ["Our DFT code, r²SCAN DFPT permittivity and Born charges with their ground state (2 atoms, 9×9×9 k-mesh, further k-points of its own for the field's response): 17 s on 4 vCPUs (Intel Xeon).", "Our DFT code, RPA@r²SCAN dielectric matrix at one q-point with its ground state (2 atoms, 2×2×2 k-mesh, 410 empty bands, 150 eV screening cutoff): 4 s on 4 vCPUs (Intel Xeon).", "Our DFT code, DD-RSH-CAM single point (2 atoms, 7×7×7 k-mesh): 5 s on 16 vCPUs (AMD EPYC).", "Our DFT code, DD-RSH-CAM's screened stand-in single point with band energies (2 atoms, 7×7×7 k-mesh, bands at 3 k-points): 13 s on 16 vCPUs (AMD EPYC).", "Our DFT code, r²SCAN single point (2 atoms, 6×6×6 k-mesh): 4 s on 4 vCPUs (Intel Xeon).", "Our DFT code, HSE06 single point with band energies (2 atoms, 7×7×7 k-mesh, bands at 3 k-points): 10 s on 16 vCPUs (AMD EPYC).", "Our DFT code, r²SCAN single point with band energies (2 atoms, 7×7×7 k-mesh, bands at 4 k-points): 5 s on 4 vCPUs (Intel Xeon).", "Our DFT code, r²SCAN DFPT Γ-point phonons, permittivity and Born charges with their ground state (2 atoms, 9×9×9 k-mesh, further k-points of its own for the field's response): 20 s on 4 vCPUs (Intel Xeon).", "pydefect, finite-size charge corrections, 15 runs: 2 to 3 s each on 4 vCPUs, summing to 31 s.", "Its runs, timed or not, include those on the perfect crystal, and the semilocal search for the defect's structures."]}}